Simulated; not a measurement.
{"formula": "Tl2AcSbTe4", "space_group": "P2/m", "property": "electric field gradients and quadrupole couplings", "method": {"name": "r²SCAN+rVV10", "program": "dft", "known_error": "In our tests on 74 crystals, 83 quadrupole couplings of various elements lay typically 10% from the measured ones, and within 25% four times in five, though small ones can be far off."}, "notes": ["The gradients are for atoms at rest. Vzz is the tensor's principal value of largest size. A coupling is the size of eQVzz/h, for the isotope's tabulated quadrupole moment Q (Stone, IAEA, INDC(NDS)-0833, 2021). A site's number counts its element's sites in the structure's order.", "Spin–orbit coupling is left out, which can move the gradients at and beside Tl, Sb and Te. In our tests it moved some heavy elements' by next to nothing, and Bi's in Bi₂Se₃ by over half.", "We haven't compared a gradient at Tl1, Tl2 and Ac with measurement, so the known error doesn't cover it.", "The remaining notes are on the crystal's structure and ground state.", "Without spin–orbit coupling, a narrow gap in r²SCAN+rVV10 of a compound of Sb, Te, Hg or Tl can be too wide as well as too narrow.", "With spin–orbit coupling a gap in r²SCAN+rVV10 is usually too narrow, so it needn't be nearer the real one than the gap without."], "values": {"sites": {"Tl1": {"Vzz_1e21_V_per_m2": -2.75, "asymmetry": 0.63}, "Tl2": {"Vzz_1e21_V_per_m2": -3.69, "asymmetry": 0.56}, "Ac": {"Vzz_1e21_V_per_m2": 7.75, "asymmetry": 0.78}, "Sb": {"Vzz_1e21_V_per_m2": -3.38, "asymmetry": 0.7, "Vzz_axis": "at 60° to its shortest bond (to Te)", "isotope": "121Sb", "quadrupole_coupling_size_MHz": 44.4, "highest_NQR_line_MHz": 12.3}, "Te1": {"Vzz_1e21_V_per_m2": 28.9, "asymmetry": 0.18}, "Te2": {"Vzz_1e21_V_per_m2": -30.7, "asymmetry": 0.2}}}, "structure": {"cell": {"a": 8.042, "b": 4.609, "c": 8.371, "beta": 108.44}, "sites": [["Tl", "1a", 0, 0, 0], ["Tl", "1e", 0.5, 0.5, 0], ["Ac", "1f", 0, 0.5, 0.5], ["Sb", "1g", 0.5, 0, 0.5], ["Te", "2m", 0.2594, 0, 0.7295], ["Te", "2n", 0.2759, 0.5, 0.2796]], "relaxed_in": "r²SCAN+rVV10", "starting_structure": "a calculated one from the Alexandria database"}, "ground_state": {"method": "r²SCAN+rVV10", "program": "dft", "energy_above_hull_meV_per_atom": 56, "magnetic_order": "none"}, "notes_on_the_results": {"notes": ["By Löwdin's projections, Sb's p orbital along the axis of Vzz holds 0.88 electrons, and the two across it 0.85 each on average. These counts move charge from anions to cations, so they compare only between sites with like neighbours, and to about 0.03 electron. In our tests an imbalance of under 0.2 electron followed the gradient poorly."]}, "run_times": {"this_property": ["r²SCAN+rVV10 single point with electric field gradients (8 atoms, 140 k-points): 35 s on 4 vCPUs (Intel Xeon).", "r²SCAN+rVV10 single point (8 atoms, 140 k-points): 49 s on 4 vCPUs (Intel Xeon).", "Together these used 5.6 vCPU-minutes."]}}